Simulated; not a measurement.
{"formula": "ScPuBr5", "space_group": "P2_1/m", "property": "effective masses", "method": {"name": "r²SCAN+rVV10 without spin–orbit coupling or phonons, as the bare bands' conductivity masses, averaged over each edge's carriers at 300 K", "program": "The DFT code and BoltzTraP2 26.3.1"}, "notes": ["A carrier's mass is the harmonic mean over directions.", "The distance to the next band is the least at one k-point, among the states within 0.1 eV of the edge.", "A density-of-states mass is that of one band with both spins which would hold as many carriers.", "The moments are held in their order, which a real crystal may have lost at 300 K. Another order, even of nearly the same energy, can halve or double a heavy mass.", "In reality an actinide's 5f bands are much changed by spin–orbit coupling and by correlation, which are left out, so the figures for any edge that is made of them are only a rough guide.", "Coordinates of k are in the reciprocal axes of the conventional cell.", "The remaining notes are on the crystal's structure and ground state.", "A partly filled 5f shell has several states in r²SCAN, and a calculation can end in one that is up to 0.1 eV per atom above the lowest, with another gap and another ranking of the magnetic orders.", "r²SCAN puts the filled 5f levels of plutonium too high and the empty ones too low, so the real gap may be much wider than r²SCAN's, as it was by 1.5 to 2 eV in our tests of three dioxides.", "The ground state's two gaps alone don't show whether spin–orbit coupling has inverted the bands.", "r²SCAN+rVV10 can choose the wrong magnetic order, or give one to a crystal that really has none."], "caution": "Some of these results are doubtful; see the notes after them.", "values": {"electron_mass_mₑ": 5.4, "electron_masses_by_direction_mₑ": {"at 14° from a": 3.9, "along b": 4.4, "at 14° from the normal to the ab plane": 13}, "electron_density_of_states_mass_mₑ": 3.2, "effective_density_of_conduction_states_at_300_K_per_cm3": 1.5e+20, "conduction_bottom_at": "near k = (0.5, 0.15, −0.01)", "distance_to_the_next_conduction_band_of_its_spin_eV": 0.03, "distance_to_the_conduction_bottom_of_the_other_spin_eV": 0.39, "hole_mass_mₑ": 5.0, "hole_masses_by_direction_mₑ": {"along b": 2.6, "at 9° from a": 7.5, "at 9° from the normal to the ab plane": 13}, "hole_density_of_states_mass_mₑ": 3.1, "effective_density_of_valence_states_at_300_K_per_cm3": 1.4e+20, "valence_top_at": "near k = (0.41, 0, −0.24)", "distance_to_the_next_valence_band_of_its_spin_eV": 0.0, "distance_to_the_valence_top_of_the_other_spin_eV": 2.77}, "structure": {"cell": {"a": 7.658, "b": 3.944, "c": 13.074, "beta": 89.15}, "sites": [["Sc", "2e", 0.0789, 0.25, 0.1499], ["Pu", "2e", 0.5637, 0.25, 0.6602], ["Br", "2e", 0.1464, 0.25, 0.7895], ["Br", "2e", 0.1411, 0.25, 0.3582], ["Br", "2e", 0.4436, 0.25, 0.1674], ["Br", "2e", 0.6759, 0.25, 0.4332], ["Br", "2e", 0.8161, 0.25, 0.9845]], "relaxed_in": "r²SCAN+rVV10", "starting_structure": "a calculated one from the Alexandria database"}, "ground_state": {"method": "r²SCAN+rVV10", "program": "dft", "energy_above_hull_meV_per_atom": 29, "magnetic_order": "ferromagnetic", "kind_of_order_is_decided_in_this_method": false}, "notes_on_the_results": {"notes": ["HSE06 puts the conduction bottom at zone-boundary point k = (0.5, 0, 0), so the electrons' masses may differ from these.", "HSE06 puts the valence top near k = (0.48, 0.1, 0.01), so the holes' masses may differ from these.", "The gap of these bands, 0.14 eV, is well under HSE06's, 0.40, so their edges may be other states than the real ones, or have other shapes.", "The remaining notes are on the crystal's structure and ground state.", "The crystal's strongest bonds, judged by their lengths, formed layers before its relaxation, and now form a three-dimensional network.", "The ground state's moments on plutonium are the spins alone, without the orbital moments that spin–orbit coupling brings. The real moments on plutonium, and their order, may be quite different, or they may vanish.", "The magnetic order is undecided, since the lowest states are too close to rank with confidence."], "on_the_method": {"known_error": "We have no test on magnets or on bands as narrow as its electrons' and holes', whose masses depend strongly on the functional, and whose real carriers often hop as small polarons."}}, "run_times": {"this_property": ["r²SCAN+rVV10 single point with band energies, 6 runs (14 atoms, 100 k-points, spin-polarised): from 91 s (bands at 49 k-points) to 2.8 min (bands at 187 k-points) on 16 vCPUs (Intel Xeon), summing to 12 min.", "BoltzTraP2, band interpolation and Boltzmann transport (14 atoms, 12 bands, 246 irreducible k-points): 6 s on 4 vCPUs (Intel Xeon).", "Together these used 3.2 vCPU-hours."]}}